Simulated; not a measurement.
{"formula": "MgCd7Te8", "space_group": "F-43m", "property": "point defect", "of": {"defect": "F on Te's site", "site": ["Te", "16e", 0.1236, 0.1236, 0.1236]}, "method": {"name": "r²SCAN+rVV10 supercell at one k-point, searched from several starting structures in PBEsol, corrected for its size, and set against HSE06's band edges", "program": "VASP 6.6.1, with our DFT code for the band edges and the permittivity, and pydefect 0.10.1 for the correction", "known_error": "Twenty donors' levels were 0.15 eV from measured ones on average, but the seven deeper than 0.1 eV were 0.4 off and the worst 1.4; formation energies were 0.5 eV off for Schottky and Frenkel pairs, nearly all in halides, and a like calculation of neutral oxygen vacancies was 0.8 eV off."}, "notes": ["F₂ is taken as no richer than at 1000 K and 1 bar, and all else is at 0 K.", "Only the nearest neighbours are listed, so longer bonds may be left out.", "The remaining notes are on the crystal's structure and ground state.", "The gap in r²SCAN+rVV10 is typically 20 to 30% too narrow, by our tests.", "With spin–orbit coupling a gap in r²SCAN+rVV10 is usually too narrow, so it needn't be nearer the real one than the gap without."], "caution": "Some of these results are doubtful; see the notes after them.", "structure": {"cell": {"a": 13.013}, "sites": [["Mg", "4a", 0, 0, 0], ["Cd", "4b", 0.5, 0.5, 0.5], ["Cd", "24g", 0.0007, 0.25, 0.25], ["Te", "16e", 0.1236, 0.1236, 0.1236], ["Te", "16e", 0.625, 0.625, 0.625]], "relaxed_in": "r²SCAN+rVV10", "starting_structure": "an ordered model of a disordered alloy, made by putting other elements into a structure from the Materials Project or the Crystallography Open Database and relaxing it with the learned potential PET-OMat"}, "values": {"host_band_gap_eV": 1.76, "stable_charges": [1, -1], "transition_levels": [{"charges": "+1/-1", "above_valence_band_eV": 1.24, "below_conduction_band_eV": 0.52}], "formation_energy_with_fermi_level_at_valence_band_top_eV": {"+1": 1.29, "0": 2.96, "-1": 3.77}, "formation_energy_with_fermi_level_in_mid_gap_eV": 2.17, "growth_for_these_energies": {"favours_the_defect": "most", "chemical_potentials_from_elements_at_0_K_eV": {"F": -5.3, "Te": -1.03}, "in_equilibrium_with": ["elemental Cd", "solid CdTe from the Materials Project", "solid MgF₂ from the Materials Project"]}, "capture_of_a_carrier": {"charge_before": 0, "captures": "electron", "zero_phonon_line_eV": 0.95, "relaxation_energy_eV": 0.76, "mean_phonon_energy_meV": 10, "huang_rhys_factor": 76.4, "classical_barrier_to_nonradiative_capture_eV": 0.01, "emission_peak_if_radiative_eV": null, "emission_width_at_300_K_eV": null}}, "ground_state": {"method": "r²SCAN+rVV10", "program": "our DFT code", "energy_above_hull_meV_per_atom": 1, "magnetic_order": "none"}, "notes_on_the_results": {"notes": ["Charges from +1 to −1 were calculated, in a supercell of 64 atoms whose images lie 13.0 Å apart. There, at one mean-value k-point, away from Γ, VASP relaxed ten defect structures with PBEsol, and then, with r²SCAN+rVV10, the best at each charge that the defect held. A relaxation stops, often at its first step in the second functional, once it is predicted to gain under 4 meV more in the first or 8 meV in the second, and that gain is counted. One that runs out of steps may have up to 50 meV left. The size correction (after Kumagai and Oba) uses a static permittivity of 9.9. Of two sites it is on the one that is lowest at a charge of +1, by 1.12 eV in PBEsol. Its other charges were started only there, and on another site its levels may differ.", "Aligned by the mean electrostatic potential, HSE06's valence-band top lies 0.23 eV below r²SCAN+rVV10's, and its conduction-band bottom 0.17 eV above r²SCAN+rVV10's, whose gap is 1.36 eV with the supercell's settings. These values leave out spin–orbit coupling, which narrows the ground state's gap by 0.26 eV. Unless it is said below, a deep level stays put while those edges move, so its depth changes by that edge's shift.", "The level (+1/−1) takes more than one electron at once (negative U), and there the charge 0 lies 0.42 eV higher.", "At a charge of +1, it has 1 Mg at 1.86 Å and 1 Cd at 2.30 Å, where Te had 1 Mg at 2.79 Å and 3 Cd at 2.82 Å, and lies 0.9 Å off the site. At a charge of −1, it has 1 Mg at 1.87 Å and 1 Cd at 2.30 Å, where Te had 1 Mg at 2.79 Å and 3 Cd at 2.82 Å, and lies 1.4 Å off the site, and 2 Cd atoms have moved 0.9 Å towards the defect's site.", "These energies put the crystal 1 meV per atom above its competing phases of other formulas, which is within the functional's error, so it is taken as level with them, which narrows the chemical potentials' range or fixes them.", "At a charge of 0 the defect can capture an electron from the conduction-band bottom, which frees 0.95 eV. The atoms then move, by 8.3 amu^½ Å in mass-weighted distance, and give 0.76 eV to phonons, so the emission peaks at 0.18 eV. Of that relaxation, 0.04 eV is the correction for the cell's size, mostly for the ions' polarisation beyond it. The motion and its forces are only those within the cell. By the forces that set off that motion, the phonons' mean energy is 10 meV, and so the Huang–Rhys factor is 76. That makes the band 0.21 eV wide at half its height in the cold, and 0.47 eV at 300 K. The two states' parabolas cross 0.01 eV up, which is the classical barrier to capture without light. Any error in HSE06's gap passes into these energies. This capture is at the level (0/−1), 0.81 eV above the valence-band top and 0.95 eV below the conduction-band bottom. That isn't among the levels above, since the state at a charge of 0 misses being stable by 0.42 eV where it comes nearest. In that state, with one unpaired electron and 41% of the atoms' spin on two Cd, it has 1 Mg at 1.87 Å and 1 Cd at 2.32 Å, where Te had 1 Mg at 2.79 Å and 3 Cd at 2.82 Å, and lies 1.0 Å off the site. Stiff modes rule the phonons' mean energy, so the Huang–Rhys factor is a lower bound. By these energies so much of what the capture frees goes to phonons that it would hardly give light, so its peak and width are only for information. In our tests in GaN, this method's emission peaks were 0.15 to 0.9 eV too low.", "The remaining notes are on the crystal's structure and ground state.", "The ground state's band edges weren't searched for again with spin–orbit coupling, so its gap with that may be too wide."]}, "run_times": {"this_property": ["Our DFT code, r²SCAN single point, 2 runs (16 atoms): 9 s (16 k-points) and 15 s (4×4×4 k-mesh) on 4 vCPUs (AMD EPYC).", "Our DFT code, r²SCAN single point with band energies, 3 runs (16 atoms): from 10 s (16 k-points, bands at 2 k-points) to 31 s (16 k-points, bands at 22 k-points) on 4 vCPUs, summing to 62 s.", "Our DFT code, HSE06 single point (16 atoms, 3×3×3 k-mesh): 90 s on 16 vCPUs (AMD EPYC).", "Our DFT code, r²SCAN DFPT Γ-point phonons, permittivity and Born charges with their ground state (16 atoms, 4×4×4 k-mesh, 4×4×4 k-mesh for the density and further k-points of its own for the field's response): 2.1 min on 16 vCPUs (AMD EPYC).", "pydefect, finite-size charge corrections, 11 runs: 2 to 4 s each on 4 vCPUs (AMD EPYC), summing to 33 s.", "Its runs, timed or not, include those on the perfect crystal, and any on an element, but not those behind its hull of competing phases."]}}